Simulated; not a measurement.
{"formula": "C7H3Cl2NO4", "space_group": "P-1", "property": "Bader charges", "method": {"name": "r²SCAN+rVV10, with Bader's analysis of the density", "program": "our DFT code", "known_error": "In our tests on over 100 crystals, our DFT code's and VASP's mean charges of an element differed by 0.01 e in the median, and by about 0.3 e at most, in perchlorates, where our DFT code's match a calculation with all the electrons."}, "notes": ["Sites are numbered by element in the order of the structure's list, and are given only where an element's atoms differ by 0.05 e or more.", "A Bader charge is not an oxidation state: in a salt it's usually smaller, and in an alloy it also counts how the atoms share the space.", "Our own script averages the atoms' charges, and gives any maximum of the density on a bond between two like atoms of a non-metal or metalloid to those atoms.", "The remaining notes are on the crystal's structure and ground state.", "In a crystal of molecules, the gap in r²SCAN+rVV10 was typically 35 to 45% narrower than by G₀W₀ in our tests."], "structure": {"cell": {"a": 4.53, "b": 7.388, "c": 12.889, "alpha": 95.92, "beta": 95.94, "gamma": 99.59}, "sites": [["C", "2i", 0.0297, 0.3358, 0.3829], ["C", "2i", 0.0469, 0.1925, 0.2932], ["C", "2i", 0.0687, 0.1316, 0.7815], ["C", "2i", 0.1001, 0.989, 0.7065], ["C", "2i", 0.117, 0.9088, 0.1416], ["C", "2i", 0.2249, 0.2251, 0.213], ["C", "2i", 0.2658, 0.0872, 0.1375], ["H", "2i", 0.1856, 0.2713, 0.7797], ["H", "2i", 0.2194, 0.5039, 0.5608], ["H", "2i", 0.4079, 0.1209, 0.0772], ["O", "2i", 0.2108, 0.5898, 0.6267], ["O", "2i", 0.2221, 0.364, 0.4594], ["O", "2i", 0.2983, 0.5398, 0.2599], ["O", "2i", 0.4337, 0.5647, 0.8544], ["N", "2i", 0.3744, 0.4138, 0.2056], ["Cl", "2i", 0.1669, 0.7339, 0.049], ["Cl", "2i", 0.3222, 0.0412, 0.609]], "relaxed_in": "r²SCAN+rVV10", "starting_structure": "a measured one from the Crystallography Open Database"}, "values": {"mean_charges_e": {"C": 0.34, "H": 0.32, "O": -0.85, "N": 0.39, "Cl": -0.19}, "charges_of_unlike_sites_e": {"C1": 1.78, "C2": 0.06, "C3": 0.07, "C4": 0.1, "C5": 0.08, "C6": 0.27, "C7": 0.06, "H1": 0.16, "H2": 0.67, "H3": 0.14, "O1": -1.22, "O2": -1.22, "O3": -0.47, "O4": -0.48}, "mean_basin_volumes_Å3": {"C": 9.0, "H": 4.2, "O": 15.9, "N": 6.8, "Cl": 29.6}}, "ground_state": {"method": "r²SCAN+rVV10", "program": "our DFT code", "energy_above_hull_meV_per_atom": 394, "magnetic_order": "none"}, "notes_on_the_results": {"notes": ["The basins leave out 2% of the cell, where the density is under 0.001 electrons per bohr³.", "The remaining notes are on the crystal's structure and ground state.", "Its volume ends 7% smaller than in the measured structure from which it began. The calculation leaves out thermal and zero-point expansion."]}, "run_times": {"this_property": ["Our DFT code, r²SCAN+rVV10 single point with Bader charges (34 atoms, 112 k-points): 29 s on 16 vCPUs (Intel Xeon)."]}}